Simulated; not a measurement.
{"formula": "Zr3As2P", "space_group": "P-3m1", "property": "Bader charges", "method": {"name": "r²SCAN, with Bader's analysis of the density", "program": "our DFT code", "known_error": "In our tests on over 100 crystals, our DFT code's and VASP's mean charges of an element differed by 0.01 e in the median, and by about 0.3 e at most, in perchlorates, where our DFT code's match a calculation with all the electrons."}, "notes": ["A Bader charge is not an oxidation state: in a salt it's usually smaller, and in an alloy it also counts how the atoms share the space.", "Our own script averages the atoms' charges, and gives any maximum of the density on a bond between two like atoms of a non-metal or metalloid to those atoms.", "Electrons between the atoms, as in an electride, count as an atom's unless the density has a maximum there."], "structure": {"cell": {"a": 3.816, "c": 9.383}, "sites": [["Zr", "1a", 0, 0, 0], ["Zr", "2d", "1/3", "2/3", 0.3481], ["As", "2d", "1/3", "2/3", 0.8296], ["P", "1b", 0, 0, 0.5]], "relaxed_in": "r²SCAN", "starting_structure": "a calculated one from the Open Quantum Materials Database"}, "values": {"mean_charges_e": {"Zr": 1.7, "As": -1.62, "P": -1.85}, "mean_basin_volumes_Å3": {"Zr": 14.2, "As": 26.1, "P": 23.7}}, "ground_state": {"method": "r²SCAN", "program": "our DFT code", "energy_above_hull_meV_per_atom": 88, "magnetic_order": "none"}, "run_times": {"this_property": ["Our DFT code, r²SCAN single point with Bader charges (6 atoms, 882 k-points): 25 s on 4 vCPUs (Intel Xeon)."]}}